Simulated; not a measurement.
{"formula": "TaNbMo6", "space_group": "Amm2", "property": "electric field gradients and quadrupole couplings", "method": {"name": "r²SCAN", "program": "dft", "known_error": "In our tests on 74 crystals, 83 quadrupole couplings of various elements lay typically 10% from the measured ones, and within 25% four times in five, though small ones can be far off."}, "notes": ["The gradients are for atoms at rest. Vzz is the tensor's principal value of largest size. A coupling is the size of eQVzz/h, for the isotope's tabulated quadrupole moment Q (Stone, IAEA, INDC(NDS)-0833, 2021). A site's number counts its element's sites in the structure's order.", "Spin–orbit coupling is left out, which can move the gradients at and beside Ta. In our tests it moved some heavy elements' by next to nothing, and Bi's in Bi₂Se₃ by over half."], "caution": "Some of these results are doubtful; see the notes after them.", "structure": {"cell": {"a": 4.508, "b": 8.984, "c": 6.375}, "sites": [["Ta", "2a", 0, 0, 0], ["Nb", "2b", 0.5, 0, 0.258], ["Mo", "2a", 0, 0, 0.5054], ["Mo", "2b", 0.5, 0, 0.7513], ["Mo", "4d", 0, 0.2499, 0.2526], ["Mo", "4e", 0.5, 0.2487, 0.0041]], "relaxed_in": "r²SCAN", "starting_structure": "a calculated one from the Alexandria database"}, "values": {"sites": {"Ta": {"Vzz_1e21_V_per_m2": -4.11, "asymmetry": 0.62, "isotope": "181Ta", "quadrupole_coupling_size_MHz": 315, "highest_NQR_line_MHz": 64.7}, "Nb": {"Vzz_1e21_V_per_m2": -1.23, "asymmetry": 0.42, "Vzz_axis": "along b", "isotope": "93Nb", "quadrupole_coupling_size_MHz": 9.55, "highest_NQR_line_MHz": 1.57}, "Mo1": {"Vzz_1e21_V_per_m2": -1.83, "asymmetry": 0.81, "isotope": "95Mo", "quadrupole_coupling_size_MHz": 0.974, "highest_NQR_line_MHz": 0.266}, "Mo2": {"Vzz_1e21_V_per_m2": -1.87, "asymmetry": 0.05, "isotope": "95Mo", "quadrupole_coupling_size_MHz": 0.996, "highest_NQR_line_MHz": 0.299}, "Mo3": {"Vzz_1e21_V_per_m2": 0.87, "asymmetry": 0.45, "isotope": "95Mo", "quadrupole_coupling_size_MHz": 0.46, "highest_NQR_line_MHz": 0.133}, "Mo4": {"Vzz_1e21_V_per_m2": 1.91, "asymmetry": 0.39, "isotope": "95Mo", "quadrupole_coupling_size_MHz": 1.01, "highest_NQR_line_MHz": 0.296}}}, "ground_state": {"method": "r²SCAN", "program": "dft", "energy_above_hull_meV_per_atom": 27, "magnetic_order": "none"}, "notes_on_the_results": {"notes": ["At Nb, a coarser mesh of k-points changes the gradient by 6%.", "By Löwdin's projections, Nb's d orbitals hold 4.34 electrons, and dxy + dx²−y² − (dxz + dyz)/2 − dz² is +0.05, with z along the axis of Vzz. These counts move charge from anions to cations, so they compare only between sites with like neighbours, and to about 0.03 electron. A positive imbalance makes Vzz more positive, but uneven p orbitals, which aren't counted, often outweigh it.", "At Ta, Mo1, Mo2, Mo3 and Mo4, a coarser mesh of k-points may change the gradient by up to a quarter, or by 0.04 × 10²¹ V/m² where it is small.", "Where the asymmetry is near 1, Vzz's sign and axis say little.", "The remaining notes are on the crystal's structure and ground state.", "Another structure of this formula, one from OQMD in space group P4/mmm, lies 18 meV per atom below the crystal."]}, "run_times": {"this_property": ["r²SCAN single point with electric field gradients, 2 runs (8 atoms): 14 s (1,400 k-points) and 27 s (3,042 k-points) on 16 vCPUs (AMD EPYC).", "r²SCAN single point (8 atoms, 672 k-points): 46 s on 4 vCPUs (AMD EPYC).", "Together these used 14 vCPU-minutes."]}}